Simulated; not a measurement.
{"formula": "Bi2(SO4)3", "space_group": "C2/c", "property": "relaxed structure and formation energy", "method": {"name": "r²SCAN", "program": "dft", "known_error": "On oxides and halides in our tests, it missed measured formation enthalpies by 0.07 eV per atom and volumes by 1% on average. Its competing phases and elements may have used any of our builds. Put on one zero, their energies agreed within 0.13 meV per atom in nine of ten, but about one magnetic run in fifty ended in another state."}, "notes": ["The values with spin–orbit coupling rest on a further run, with no atom moved. All the others leave it out. In our tests on four compounds of Pb, formation energies lay 0.12 eV per atom below measured enthalpies on average without the coupling, and 0.03 below with it.", "The hull is built from a list of measured and predicted phases of these elements, in the same method. Most of those were relaxed by a learned potential and then loosely by DFT, which in a few left the potential's cell as it was.", "Without spin–orbit coupling, which lowers free atoms of Tl, Pb, Bi and Po, the cohesive energy is too high.", "A label such as S1 counts that element's sites, in the structure's order.", "A crystal with this formula and space group has been made, but this one began from another, predicted structure, and needn't have the same arrangement of atoms.", "The formation energy is relative to rhombohedral Bi, orthorhombic S₈ and O₂ molecules.", "With spin–orbit coupling a gap in r²SCAN is usually too narrow, so it needn't be nearer the real one than the gap without."], "values": {"formation_energy_eV_per_atom": -1.437, "energy_above_hull_meV_per_atom": 32, "cohesive_energy_eV_per_atom": 4.23, "band_gap_eV": 4.69, "gap_is_direct": true, "least_direct_gap_eV": 4.69, "density_g_per_cm3": 4.01, "volume_Å3_per_atom": 17.2, "magnetic_order": "none", "formation_energy_with_spin_orbit_eV_per_atom": -1.367, "band_gap_with_spin_orbit_eV": 3.61, "least_direct_gap_with_spin_orbit_eV": 3.69, "dimensions_of_bonding": 3, "is_polar": false, "nearest_neighbours_Å": {"S–O": 1.47, "Bi–O": 2.25}, "neighbours": {"Bi": "6 O at 2.25 to 2.47 Å [BiO₆ octahedron, angles 78 to 120°]", "S1 and S2": "4 O at 1.47 to 1.49 Å", "O1, O2, O3, O4, O5 and O6": "1 S at 1.47 to 1.49 Å and 1 Bi at 2.25 to 2.47 Å (S–O–Bi 135 to 169°)"}, "lowest_mixture_of_other_formulas": [{"formula": "Bi2O(SO4)2", "space_group": "P-1", "share_of_atoms": 0.574, "formation_energy_eV_per_atom": -1.482}, {"formula": "Bi2S6O21", "space_group": "P-1", "share_of_atoms": 0.426, "formation_energy_eV_per_atom": -1.36, "structure_is_from": "the Materials Project"}], "energy_above_that_mixture_meV_per_atom": -6}, "measured": ["Measured on Bi2(SO4)3 (phase not stated): density 5.08 g/cm³.", "Measured on Bi2(SO4)3 (phase not stated): formation enthalpy -2544.3 kJ/mol (298 K).", "Measured on Bi2(SO4)3 (phase not stated): formation enthalpy -608 kcal/mol (298 K)."], "structure": {"cell": {"a": 15.948, "b": 9.319, "c": 9.717, "beta": 125.91}, "sites": [["Bi", "8f", 0.1099, 0.2507, 0.068], ["S", "4e", 0, 0.0256, 0.25], ["S", "8f", 0.1327, 0.398, 0.7518], ["O", "8f", 0.0538, 0.1154, 0.2004], ["O", "8f", 0.0591, 0.2809, 0.6425], ["O", "8f", 0.0796, 0.0635, 0.8957], ["O", "8f", 0.0833, 0.4614, 0.1845], ["O", "8f", 0.16, 0.3805, 0.9258], ["O", "8f", 0.2261, 0.3844, 0.7567]], "relaxed_in": "r²SCAN", "before_relaxation": {"source": "a calculated one from the Alexandria database", "space_group": "C2/c", "cell": {"a": 16.159, "b": 9.325, "c": 9.845, "beta": 124.77}, "sites": [["Bi", "8f", 0.1048, 0.2484, 0.0576], ["S", "4e", 0, 0.0443, 0.25], ["S", "8f", 0.142, 0.393, 0.7563], ["O", "8f", 0.0649, 0.1359, 0.2239], ["O", "8f", 0.065, 0.2824, 0.6474], ["O", "8f", 0.0685, 0.0445, 0.8993], ["O", "8f", 0.1027, 0.4613, 0.1907], ["O", "8f", 0.1644, 0.3816, 0.9257], ["O", "8f", 0.2347, 0.3654, 0.7627]]}}, "notes_on_the_results": {"notes": ["DFT reaches this structure both by itself and after a learned potential has taken the relaxation's first steps. No distortion of lower symmetry was looked for, except any that an order of spins or orbitals brings, so the crystal may be unstable against one.", "Through its 6 O, Bi shares corners with 6 S. Through its 4 O, each S shares corners with 4 Bi.", "The crystal lies 32 meV per atom above another structure of this formula, one from the Materials Project in space group C2/c too but with its atoms arranged differently. That structure has a formation energy of −1.469 eV per atom and 14.3 Å³ per atom, and is listed with 34 atoms in its primitive cell. On its own mesh of k-points, that structure's gap is 5.0 eV in r²SCAN.", "No moments survive from a start with parallel spins.", "The band gap is direct, at the zone-boundary point k = (1, 0, 0). Here k is in the reciprocal axes of the conventional cell.", "Without spin–orbit coupling, a wide gap in r²SCAN of an oxide of Bi is typically within about 10% of the measured edge of absorption."]}, "run_times": {"relaxation_and_ground_state": ["The learned potential PET-MAD, first guess at the structure, which DFT may not use (34 atoms): 17 s on 4 vCPUs (AMD EPYC).", "r²SCAN single point, 3 runs (34 atoms): from 11 s (16 k-points, spin-polarised) to 13 s (4×4×4 k-mesh) on 16 vCPUs (AMD EPYC), summing to 37 s.", "r²SCAN single point (34 atoms, 16 k-points): 16 s on 4 vCPUs (AMD EPYC).", "r²SCAN relaxation, 2 runs (34 atoms, 16 k-points): 14 s (8 steps) and 22 s (10 steps) on 16 vCPUs (AMD EPYC).", "r²SCAN single point with band energies, 3 runs (34 atoms, 16 k-points): from 15 s (bands at 26 k-points) to 27 s (bands at 17 k-points) on 16 vCPUs (AMD EPYC), summing to 66 s.", "r²SCAN+SOC single point with band energies, 2 runs (34 atoms, 16 k-points): 26 s (bands at 11 k-points) and 45 s (with a search for the band edges over many further k-points) on 16 vCPUs (AMD EPYC).", "Together these used 58 vCPU-minutes."]}}